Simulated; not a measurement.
{"material": "amorphous Ti₀.₈La₀.₂O₁.₉ on 4H-SiC", "family": "amorphous insulators on GaN and silicon carbide", "design": {"channel": "4H-SiC", "host": "Ti", "guest": "La", "share": 0.2, "nitrogen": 0}, "what": "one periodic stack of amorphous Ti₀.₈La₀.₂O₁.₉ and 4H-SiC(0001), with two interfaces", "formula": "La6Ti24C120H24O69Si120", "method": "Quenched from the melt with the learned potential PET-MAD, and partly relaxed in r²SCAN with the channel's inner planes held. The barriers use this stack's line-up, HSE06 edges for the channel, and dielectric-dependent PBE0 edges for the vibrating glass. The channel is two mirrored halves, whose backs are capped with hydrogen and face each other across a gap.", "check_against_measurements": {"summary": "Barriers for holes were compared with 18 photoemission values from three groups, mostly of simple oxides on GaN. A change of insulator within one group's values was 0.63 eV off, against 1.03 eV for predicting no change, but among the metal oxides alone it was hardly better than predicting no change. Barriers for electrons failed the same check (1.6 eV off, no better than no change), and oxynitrides, the interface's own dipole and the other properties are unchecked.", "properties": {"barrier for holes": {"bar": "missed, with an error in a change of 0.63 eV, where 0.5 was allowed and predicting no change gives 1.03", "least_change_taken_as_resolved": "0.65 eV"}}, "failed": {"barrier for electrons": "an error in a change of 1.63 eV, against a bar of 0.50 and 1.60 for predicting no change"}}, "known_limit": "Against 12 measured cases on GaN and SiC, ten of this method's conduction edges were within about 0.8 eV, as often high as low. MgO's was about 3 eV too low, and that of an oxide of Al and Ti 1.5 eV too high. So a change in the barrier for electrons between insulators was no better than predicting none.", "caveats": ["By our own rule, a cell is partly crystallised if its cations' strongest Bragg peak is over half a perfect crystal's. Glassy ones have 0.15 to 0.4 of it, and some lie between.", "The hybrid's gaps of these glasses can miss those of real films by about 2 eV either way. Silica's is 9.9 eV against a measured 8.9 (Afanas'ev and Stesmans, 2000), and MgO's barriers on GaN are 2.3 eV for holes and 0.1 for electrons, against a measured 1.2 and 2.8 (Supardan and colleagues, 2019)."], "quench_ps": 13.8, "partly_crystallised": false, "strongest_bragg_peak_of_the_cations": 0.272, "barriers_ev": {"electrons": -0.49, "holes": 2.184}, "r2scan_gap_at_one_k_point_ev": 1.605, "largest_force_left_ev_angstrom": 0.076, "structure_from_learned_potential": {"lattice_angstrom": [[9.228, 5.328, 0.0], [-9.228, 5.328, 0.0], [0.0, 0.0, 42.745]], "sites_fractional": [["Si", 0.0, 0.4995, 0.6417], ["Si", 0.1654, 0.8334, 0.6401], ["Si", 0.9994, 0.9988, 0.6412], ["Si", 0.1635, 0.3341, 0.6408], ["Si", 0.3349, 0.6735, 0.6437], ["Si", 0.3286, 0.1646, 0.6419], ["Si", 0.4949, 0.4981, 0.6432], ["Si", 0.6665, 0.8349, 0.6405], ["Si", 0.5007, 0.0026, 0.6403], ["Si", 0.6626, 0.3306, 0.6403], ["Si", 0.8296, 0.67, 0.6414], ["Si", 0.8362, 0.1683, 0.6416], ["C", 0.1666, 0.6672, 0.6273], ["C", 0.3328, 0.0013, 0.6263], ["C", 0.1648, 0.1668, 0.6266], ["C", 0.3314, 0.5038, 0.6279], ["C", 0.4998, 0.8353, 0.6266], ["C", 0.4956, 0.3317, 0.627], ["C", 0.6616, 0.6649, 0.6265], ["C", 0.8346, 0.0008, 0.6265], ["C", 0.6681, 0.1667, 0.6263], ["C", 0.832, 0.5013, 0.628], ["C", 0.9991, 0.8332, 0.6259], ["C", 0.9991, 0.3346, 0.6255], ["Si", 0.1669, 0.6663, 0.5827], ["Si", 0.3333, 0.0006, 0.5821], ["Si", 0.1663, 0.1666, 0.5824], ["Si", 0.3332, 0.5014, 0.5831], ["Si", 0.4996, 0.8331, 0.5824], ["Si", 0.4987, 0.333, 0.5826], ["Si", 0.6653, 0.6659, 0.5825], ["Si", 0.8339, 0.0003, 0.5823], ["Si", 0.6671, 0.1665, 0.5822], ["Si", 0.8332, 0.5004, 0.5829], ["Si", 0.9996, 0.8333, 0.5821], ["Si", 0.9999, 0.3336, 0.5821], ["C", 0.1667, 0.5, 0.5676], ["C", 0.3333, 0.8333, 0.5676], ["C", 0.1667, 1.0, 0.5676], ["C", 0.3333, 0.3333, 0.5676], ["C", 0.5, 0.6667, 0.5676], ["C", 0.5, 0.1667, 0.5676], ["C", 0.6667, 0.5, 0.5676], ["C", 0.8333, 0.8333, 0.5676], ["C", 0.6667, 1.0, 0.5676], ["C", 0.8333, 0.3333, 0.5676], ["C", 0.0, 0.6667, 0.5676], ["C", 0.0, 0.1667, 0.5676], ["Si", 0.1667, 0.5, 0.5233], ["Si", 0.3333, 0.8333, 0.5233], ["Si", 0.1667, 1.0, 0.5233], ["Si", 0.3333, 0.3333, 0.5233], ["Si", 0.5, 0.6667, 0.5233], ["Si", 0.5, 0.1667, 0.5233], ["Si", 0.6667, 0.5, 0.5233], ["Si", 0.8333, 0.8333, 0.5233], ["Si", 0.6667, 1.0, 0.5233], ["Si", 0.8333, 0.3333, 0.5233], ["Si", 0.0, 0.6667, 0.5233], ["Si", 0.0, 0.1667, 0.5233], ["C", 0.1667, 0.6667, 0.5085], ["C", 0.3333, 0.0, 0.5085], ["C", 0.1667, 0.1667, 0.5085], ["C", 0.3333, 0.5, 0.5085], ["C", 0.5, 0.8333, 0.5085], ["C", 0.5, 0.3333, 0.5085], ["C", 0.6667, 0.6667, 0.5085], ["C", 0.8333, 0.0, 0.5085], ["C", 0.6667, 0.1667, 0.5085], ["C", 0.8333, 0.5, 0.5085], ["C", 0.0, 0.8333, 0.5085], ["C", 0.0, 0.3333, 0.5085], ["Si", 0.1667, 0.6667, 0.4644], ["Si", 0.3333, 0.0, 0.4644], ["Si", 0.1667, 0.1667, 0.4644], ["Si", 0.3333, 0.5, 0.4644], ["Si", 0.5, 0.8333, 0.4644], ["Si", 0.5, 0.3333, 0.4644], ["Si", 0.6667, 0.6667, 0.4644], ["Si", 0.8333, 0.0, 0.4644], ["Si", 0.6667, 0.1667, 0.4644], ["Si", 0.8333, 0.5, 0.4644], ["Si", 0.0, 0.8333, 0.4644], ["Si", 0.0, 0.3333, 0.4644], ["C", 1.0, 0.5, 0.4498], ["C", 0.1667, 0.8333, 0.4498], ["C", 0.0, 0.0, 0.4498], ["C", 0.1667, 0.3333, 0.4498], ["C", 0.3333, 0.6667, 0.4498], ["C", 0.3333, 0.1667, 0.4498], ["C", 0.5, 0.5, 0.4498], ["C", 0.6667, 0.8333, 0.4498], ["C", 0.5, 1.0, 0.4498], ["C", 0.6667, 0.3333, 0.4498], ["C", 0.8333, 0.6667, 0.4498], ["C", 0.8333, 0.1667, 0.4498], ["Si", 1.0, 0.5, 0.4055], ["Si", 0.1667, 0.8333, 0.4055], ["Si", 0.0, 0.0, 0.4055], ["Si", 0.1667, 0.3333, 0.4055], ["Si", 0.3333, 0.6667, 0.4055], ["Si", 0.3333, 0.1667, 0.4055], ["Si", 0.5, 0.5, 0.4055], ["Si", 0.6667, 0.8333, 0.4055], ["Si", 0.5, 1.0, 0.4055], ["Si", 0.6667, 0.3333, 0.4055], ["Si", 0.8333, 0.6667, 0.4055], ["Si", 0.8333, 0.1667, 0.4055], ["C", 0.1667, 0.6667, 0.3907], ["C", 0.3333, 0.0, 0.3907], ["C", 0.1667, 0.1667, 0.3907], ["C", 0.3333, 0.5, 0.3907], ["C", 0.5, 0.8333, 0.3907], ["C", 0.5, 0.3333, 0.3907], ["C", 0.6667, 0.6667, 0.3907], ["C", 0.8333, 0.0, 0.3907], ["C", 0.6667, 0.1667, 0.3907], ["C", 0.8333, 0.5, 0.3907], ["C", 0.0, 0.8333, 0.3907], ["C", 0.0, 0.3333, 0.3907], ["H", 0.1667, 0.6667, 0.3657], ["H", 0.3333, 0.0, 0.3657], ["H", 0.1667, 0.1667, 0.3657], ["H", 0.3333, 0.5, 0.3657], ["H", 0.5, 0.8333, 0.3657], ["H", 0.5, 0.3333, 0.3657], ["H", 0.6667, 0.6667, 0.3657], ["H", 0.8333, 0.0, 0.3657], ["H", 0.6667, 0.1667, 0.3657], ["H", 0.8333, 0.5, 0.3657], ["H", 0.0, 0.8333, 0.3657], ["H", 0.0, 0.3333, 0.3657], ["Si", 0.0028, 0.5048, 0.9997], ["Si", 0.1663, 0.8381, 0.9999], ["Si", 0.0012, 0.0036, 0.0009], ["Si", 0.1656, 0.3379, 0.9987], ["Si", 0.3359, 0.672, 0.9993], ["Si", 0.3342, 0.1732, 0.9978], ["Si", 0.503, 0.5043, 0.9995], ["Si", 0.6681, 0.8359, 0.0005], ["Si", 0.5036, 0.0077, 0.998], ["Si", 0.6693, 0.3375, 0.9991], ["Si", 0.8344, 0.6715, 0.002], ["Si", 0.8343, 0.1744, 0.9982], ["C", 0.168, 0.6712, 0.0143], ["C", 0.335, 0.0051, 0.013], ["C", 0.1678, 0.172, 0.014], ["C", 0.3345, 0.5028, 0.0135], ["C", 0.5021, 0.8395, 0.0138], ["C", 0.5021, 0.3369, 0.0137], ["C", 0.6674, 0.6694, 0.0156], ["C", 0.8342, 0.0061, 0.0136], ["C", 0.6681, 0.1712, 0.0142], ["C", 0.8352, 0.5038, 0.0144], ["C", 0.0007, 0.8368, 0.0157], ["C", 0.0008, 0.3376, 0.0143], ["Si", 0.1668, 0.6673, 0.0586], ["Si", 0.3339, 0.0011, 0.058], ["Si", 0.1672, 0.168, 0.0584], ["Si", 0.3334, 0.5002, 0.0583], ["Si", 0.5003, 0.8348, 0.0584], ["Si", 0.5003, 0.3336, 0.0583], ["Si", 0.6665, 0.6668, 0.0593], ["Si", 0.8334, 0.0015, 0.0584], ["Si", 0.6668, 0.1672, 0.0584], ["Si", 0.8336, 0.5002, 0.0588], ["Si", 0.0003, 0.8338, 0.0594], ["Si", 0.0001, 0.3339, 0.0586], ["C", 0.1667, 0.5, 0.0735], ["C", 0.3333, 0.8333, 0.0735], ["C", 0.1667, 1.0, 0.0735], ["C", 0.3333, 0.3333, 0.0735], ["C", 0.5, 0.6667, 0.0735], ["C", 0.5, 0.1667, 0.0735], ["C", 0.6667, 0.5, 0.0735], ["C", 0.8333, 0.8333, 0.0735], ["C", 0.6667, 1.0, 0.0735], ["C", 0.8333, 0.3333, 0.0735], ["C", 0.0, 0.6667, 0.0735], ["C", 0.0, 0.1667, 0.0735], ["Si", 0.1667, 0.5, 0.1178], ["Si", 0.3333, 0.8333, 0.1178], ["Si", 0.1667, 1.0, 0.1178], ["Si", 0.3333, 0.3333, 0.1178], ["Si", 0.5, 0.6667, 0.1178], ["Si", 0.5, 0.1667, 0.1178], ["Si", 0.6667, 0.5, 0.1178], ["Si", 0.8333, 0.8333, 0.1178], ["Si", 0.6667, 1.0, 0.1178], ["Si", 0.8333, 0.3333, 0.1178], ["Si", 0.0, 0.6667, 0.1178], ["Si", 0.0, 0.1667, 0.1178], ["C", 0.1667, 0.6667, 0.1326], ["C", 0.3333, 0.0, 0.1326], ["C", 0.1667, 0.1667, 0.1326], ["C", 0.3333, 0.5, 0.1326], ["C", 0.5, 0.8333, 0.1326], ["C", 0.5, 0.3333, 0.1326], ["C", 0.6667, 0.6667, 0.1326], ["C", 0.8333, 0.0, 0.1326], ["C", 0.6667, 0.1667, 0.1326], ["C", 0.8333, 0.5, 0.1326], ["C", 0.0, 0.8333, 0.1326], ["C", 0.0, 0.3333, 0.1326], ["Si", 0.1667, 0.6667, 0.1767], ["Si", 0.3333, 0.0, 0.1767], ["Si", 0.1667, 0.1667, 0.1767], ["Si", 0.3333, 0.5, 0.1767], ["Si", 0.5, 0.8333, 0.1767], ["Si", 0.5, 0.3333, 0.1767], ["Si", 0.6667, 0.6667, 0.1767], ["Si", 0.8333, 0.0, 0.1767], ["Si", 0.6667, 0.1667, 0.1767], ["Si", 0.8333, 0.5, 0.1767], ["Si", 0.0, 0.8333, 0.1767], ["Si", 0.0, 0.3333, 0.1767], ["C", 1.0, 0.5, 0.1913], ["C", 0.1667, 0.8333, 0.1913], ["C", 0.0, 0.0, 0.1913], ["C", 0.1667, 0.3333, 0.1913], ["C", 0.3333, 0.6667, 0.1913], ["C", 0.3333, 0.1667, 0.1913], ["C", 0.5, 0.5, 0.1913], ["C", 0.6667, 0.8333, 0.1913], ["C", 0.5, 1.0, 0.1913], ["C", 0.6667, 0.3333, 0.1913], ["C", 0.8333, 0.6667, 0.1913], ["C", 0.8333, 0.1667, 0.1913], ["Si", 1.0, 0.5, 0.2356], ["Si", 0.1667, 0.8333, 0.2356], ["Si", 0.0, 0.0, 0.2356], ["Si", 0.1667, 0.3333, 0.2356], ["Si", 0.3333, 0.6667, 0.2356], ["Si", 0.3333, 0.1667, 0.2356], ["Si", 0.5, 0.5, 0.2356], ["Si", 0.6667, 0.8333, 0.2356], ["Si", 0.5, 1.0, 0.2356], ["Si", 0.6667, 0.3333, 0.2356], ["Si", 0.8333, 0.6667, 0.2356], ["Si", 0.8333, 0.1667, 0.2356], ["C", 0.1667, 0.6667, 0.2504], ["C", 0.3333, 0.0, 0.2504], ["C", 0.1667, 0.1667, 0.2504], ["C", 0.3333, 0.5, 0.2504], ["C", 0.5, 0.8333, 0.2504], ["C", 0.5, 0.3333, 0.2504], ["C", 0.6667, 0.6667, 0.2504], ["C", 0.8333, 0.0, 0.2504], ["C", 0.6667, 0.1667, 0.2504], ["C", 0.8333, 0.5, 0.2504], ["C", 0.0, 0.8333, 0.2504], ["C", 0.0, 0.3333, 0.2504], ["H", 0.1667, 0.6667, 0.2754], ["H", 0.3333, 0.0, 0.2754], ["H", 0.1667, 0.1667, 0.2754], ["H", 0.3333, 0.5, 0.2754], ["H", 0.5, 0.8333, 0.2754], ["H", 0.5, 0.3333, 0.2754], ["H", 0.6667, 0.6667, 0.2754], ["H", 0.8333, 0.0, 0.2754], ["H", 0.6667, 0.1667, 0.2754], ["H", 0.8333, 0.5, 0.2754], ["H", 0.0, 0.8333, 0.2754], ["H", 0.0, 0.3333, 0.2754], ["Ti", 0.3127, 0.0635, 0.7686], ["Ti", 0.1601, 0.9798, 0.7036], ["O", 0.5469, 0.9202, 0.7373], ["O", 0.6175, 0.5076, 0.7769], ["O", 0.679, 0.8459, 0.6786], ["Ti", 0.933, 0.1918, 0.8225], ["O", 0.1343, 0.998, 0.908], ["O", 0.272, 0.1611, 0.8581], ["O", 0.8586, 0.7697, 0.79], ["O", 0.9963, 0.1878, 0.9098], ["Ti", 0.5887, 0.6389, 0.7997], ["Ti", 0.4027, 0.8698, 0.7086], ["O", 0.5187, 0.5172, 0.961], ["O", 0.6897, 0.0361, 0.9063], ["O", 0.726, 0.3439, 0.8011], ["Ti", 0.539, 0.3085, 0.7936], ["O", 0.1949, 0.7294, 0.8093], ["Ti", 0.9959, 0.9585, 0.7656], ["O", 0.0034, 0.9831, 0.6802], ["O", 0.9307, 0.026, 0.8001], ["O", 0.8408, 0.3632, 0.9123], ["O", 0.1517, 0.3271, 0.679], ["O", 0.8339, 0.6742, 0.9624], ["Ti", 0.6606, 0.3065, 0.7192], ["O", 0.2963, 0.9448, 0.7316], ["Ti", 0.0068, 0.8589, 0.9355], ["O", 0.9944, 0.686, 0.915], ["O", 0.5255, 0.3534, 0.8336], ["O", 0.4753, 0.4805, 0.6807], ["O", 0.4537, 0.0938, 0.7954], ["O", 0.1377, 0.2997, 0.8344], ["Ti", 0.8747, 0.3725, 0.7762], ["O", 0.2854, 0.9016, 0.8716], ["Ti", 0.0079, 0.3473, 0.9307], ["O", 0.785, 0.1442, 0.7852], ["La", 0.7395, 0.4079, 0.8618], ["O", 0.333, 0.1892, 0.96], ["O", 0.1224, 0.3856, 0.7346], ["O", 0.7057, 0.5304, 0.9101], ["O", 0.4956, 0.003, 0.679], ["O", 0.1734, 0.8449, 0.6786], ["Ti", 0.8015, 0.8228, 0.7047], ["O", 0.0045, 0.9896, 0.963], ["O", 0.4071, 0.5416, 0.8124], ["O", 0.3316, 0.2518, 0.7901], ["O", 0.7485, 0.4936, 0.7252], ["La", 0.2703, 0.2682, 0.9187], ["O", 0.9653, 0.8197, 0.7327], ["Ti", 0.805, 0.6378, 0.753], ["O", 0.8546, 0.1795, 0.6794], ["O", 0.8066, 0.2025, 0.848], ["O", 0.3478, 0.7073, 0.6822], ["O", 0.8239, 0.6944, 0.6787], ["Ti", 0.6544, 0.1684, 0.9311], ["La", 0.1768, 0.5455, 0.8421], ["Ti", 0.1669, 0.9704, 0.8669], ["O", 0.8544, 0.9859, 0.7394], ["O", 0.8267, 0.3001, 0.7338], ["O", 0.6447, 0.3072, 0.6779], ["O", 0.67, 0.8176, 0.9626], ["Ti", 0.8405, 0.0075, 0.8949], ["La", 0.2435, 0.7321, 0.9222], ["O", 0.2994, 0.1436, 0.6808], ["O", 0.6944, 0.8775, 0.8603], ["O", 0.384, 0.455, 0.8692], ["O", 0.6388, 0.8328, 0.7942], ["Ti", 0.9971, 0.3398, 0.7036], ["O", 0.0092, 0.4906, 0.68], ["La", 0.3234, 0.3631, 0.7208], ["La", 0.5448, 0.9977, 0.858], ["O", 0.6846, 0.3438, 0.9604], ["O", 0.9355, 0.5771, 0.7735], ["Ti", 0.5205, 0.6569, 0.8673], ["O", 0.0014, 0.504, 0.9607], ["O", 0.8348, 0.1933, 0.9599], ["O", 0.9469, 0.0461, 0.8566], ["O", 0.1644, 0.0948, 0.7399], ["Ti", 0.0263, 0.7133, 0.8097], ["Ti", 0.7061, 0.9757, 0.7636], ["O", 0.9595, 0.5711, 0.84], ["O", 0.4052, 0.7336, 0.862], ["Ti", 0.8393, 0.5197, 0.9338], ["O", 0.1516, 0.8384, 0.9615], ["O", 0.6764, 0.6603, 0.8383], ["O", 0.01, 0.3779, 0.8012], ["O", 0.8385, 0.8477, 0.9133], ["O", 0.5188, 0.0301, 0.9593], ["O", 0.1403, 0.9351, 0.7874], ["O", 0.3353, 0.6795, 0.9618], ["Ti", 0.3202, 0.3238, 0.8332], ["Ti", 0.8439, 0.8741, 0.8324], ["O", 1.0, 0.8404, 0.8431], ["O", 0.1522, 0.3402, 0.9598], ["O", 0.5642, 0.1821, 0.8965], ["O", 0.6841, 0.703, 0.7348], ["O", 0.1339, 0.486, 0.9039], ["Ti", 0.6561, 0.6735, 0.9373], ["O", 0.5357, 0.677, 0.9087], ["O", 0.4954, 0.2439, 0.7436]]}, "structure_after_r2scan": {"lattice_angstrom": [[9.228, 5.328, 0.0], [-9.228, 5.328, 0.0], [0.0, 0.0, 42.745]], "sites_fractional": [["Si", 0.9986, 0.4963, 0.642], ["Si", 0.1644, 0.8299, 0.6398], ["Si", 0.9982, 0.9954, 0.6413], ["Si", 0.1626, 0.3314, 0.6405], ["Si", 0.334, 0.6705, 0.6434], ["Si", 0.3273, 0.1613, 0.6419], ["Si", 0.4934, 0.4945, 0.6434], ["Si", 0.666, 0.8317, 0.6409], ["Si", 0.5005, 0.0003, 0.6401], ["Si", 0.6614, 0.3279, 0.6401], ["Si", 0.8287, 0.6661, 0.6412], ["Si", 0.8348, 0.1653, 0.6413], ["C", 0.1653, 0.664, 0.6273], ["C", 0.3321, 0.9986, 0.6264], ["C", 0.1637, 0.1641, 0.6269], ["C", 0.3307, 0.5011, 0.628], ["C", 0.4998, 0.833, 0.6269], ["C", 0.4945, 0.3291, 0.6272], ["C", 0.6608, 0.6621, 0.6269], ["C", 0.8334, 0.9979, 0.6268], ["C", 0.6674, 0.1646, 0.6261], ["C", 0.831, 0.4984, 0.628], ["C", 0.9982, 0.8305, 0.626], ["C", 0.9981, 0.332, 0.6256], ["Si", 0.1665, 0.6656, 0.5826], ["Si", 0.3333, 0.0002, 0.5822], ["Si", 0.166, 0.166, 0.5824], ["Si", 0.3331, 0.501, 0.5831], ["Si", 0.4998, 0.8328, 0.5824], ["Si", 0.4984, 0.3324, 0.5827], ["Si", 0.665, 0.6654, 0.5827], ["Si", 0.8337, 0.9997, 0.5824], ["Si", 0.667, 0.166, 0.5821], ["Si", 0.8331, 0.4998, 0.5828], ["Si", 0.9994, 0.8328, 0.5821], ["Si", 0.9997, 0.3332, 0.5821], ["C", 0.1667, 0.5, 0.5676], ["C", 0.3333, 0.8333, 0.5676], ["C", 0.1667, 1.0, 0.5676], ["C", 0.3333, 0.3333, 0.5676], ["C", 0.5, 0.6667, 0.5676], ["C", 0.5, 0.1667, 0.5676], ["C", 0.6667, 0.5, 0.5676], ["C", 0.8333, 0.8333, 0.5676], ["C", 0.6667, 1.0, 0.5676], ["C", 0.8333, 0.3333, 0.5676], ["C", 0.0, 0.6667, 0.5676], ["C", 0.0, 0.1667, 0.5676], ["Si", 0.1667, 0.5, 0.5233], ["Si", 0.3333, 0.8333, 0.5233], ["Si", 0.1667, 1.0, 0.5233], ["Si", 0.3333, 0.3333, 0.5233], ["Si", 0.5, 0.6667, 0.5233], ["Si", 0.5, 0.1667, 0.5233], ["Si", 0.6667, 0.5, 0.5233], ["Si", 0.8333, 0.8333, 0.5233], ["Si", 0.6667, 1.0, 0.5233], ["Si", 0.8333, 0.3333, 0.5233], ["Si", 0.0, 0.6667, 0.5233], ["Si", 0.0, 0.1667, 0.5233], ["C", 0.1667, 0.6667, 0.5085], ["C", 0.3333, 0.0, 0.5085], ["C", 0.1667, 0.1667, 0.5085], ["C", 0.3333, 0.5, 0.5085], ["C", 0.5, 0.8333, 0.5085], ["C", 0.5, 0.3333, 0.5085], ["C", 0.6667, 0.6667, 0.5085], ["C", 0.8333, 0.0, 0.5085], ["C", 0.6667, 0.1667, 0.5085], ["C", 0.8333, 0.5, 0.5085], ["C", 0.0, 0.8333, 0.5085], ["C", 0.0, 0.3333, 0.5085], ["Si", 0.1667, 0.6667, 0.4644], ["Si", 0.3333, 0.0, 0.4644], ["Si", 0.1667, 0.1667, 0.4644], ["Si", 0.3333, 0.5, 0.4644], ["Si", 0.5, 0.8333, 0.4644], ["Si", 0.5, 0.3333, 0.4644], ["Si", 0.6667, 0.6667, 0.4644], ["Si", 0.8333, 0.0, 0.4644], ["Si", 0.6667, 0.1667, 0.4644], ["Si", 0.8333, 0.5, 0.4644], ["Si", 0.0, 0.8333, 0.4644], ["Si", 0.0, 0.3333, 0.4644], ["C", 1.0, 0.5, 0.4498], ["C", 0.1667, 0.8333, 0.4498], ["C", 0.0, 0.0, 0.4498], ["C", 0.1667, 0.3333, 0.4498], ["C", 0.3333, 0.6667, 0.4498], ["C", 0.3333, 0.1667, 0.4498], ["C", 0.5, 0.5, 0.4498], ["C", 0.6667, 0.8333, 0.4498], ["C", 0.5, 1.0, 0.4498], ["C", 0.6667, 0.3333, 0.4498], ["C", 0.8333, 0.6667, 0.4498], ["C", 0.8333, 0.1667, 0.4498], ["Si", 1.0, 0.5, 0.4055], ["Si", 0.1667, 0.8333, 0.4055], ["Si", 0.0, 0.0, 0.4055], ["Si", 0.1667, 0.3333, 0.4055], ["Si", 0.3333, 0.6667, 0.4055], ["Si", 0.3333, 0.1667, 0.4055], ["Si", 0.5, 0.5, 0.4055], ["Si", 0.6667, 0.8333, 0.4055], ["Si", 0.5, 1.0, 0.4055], ["Si", 0.6667, 0.3333, 0.4055], ["Si", 0.8333, 0.6667, 0.4055], ["Si", 0.8333, 0.1667, 0.4055], ["C", 0.1667, 0.6667, 0.3907], ["C", 0.3333, 0.0, 0.3907], ["C", 0.1667, 0.1667, 0.3907], ["C", 0.3333, 0.5, 0.3907], ["C", 0.5, 0.8333, 0.3907], ["C", 0.5, 0.3333, 0.3907], ["C", 0.6667, 0.6667, 0.3907], ["C", 0.8333, 0.0, 0.3907], ["C", 0.6667, 0.1667, 0.3907], ["C", 0.8333, 0.5, 0.3907], ["C", 0.0, 0.8333, 0.3907], ["C", 0.0, 0.3333, 0.3907], ["H", 0.1667, 0.6667, 0.3657], ["H", 0.3333, 0.0, 0.3657], ["H", 0.1667, 0.1667, 0.3657], ["H", 0.3333, 0.5, 0.3657], ["H", 0.5, 0.8333, 0.3657], ["H", 0.5, 0.3333, 0.3657], ["H", 0.6667, 0.6667, 0.3657], ["H", 0.8333, 0.0, 0.3657], ["H", 0.6667, 0.1667, 0.3657], ["H", 0.8333, 0.5, 0.3657], ["H", 0.0, 0.8333, 0.3657], ["H", 0.0, 0.3333, 0.3657], ["Si", 0.0037, 0.5017, 0.9998], ["Si", 0.1671, 0.835, 0.0003], ["Si", 0.002, 0.0003, 0.0008], ["Si", 0.166, 0.3347, 0.9991], ["Si", 0.3364, 0.6695, 0.9996], ["Si", 0.3346, 0.1704, 0.9982], ["Si", 0.5031, 0.5015, 0.9999], ["Si", 0.6682, 0.8327, 0.0005], ["Si", 0.5044, 0.0051, 0.9983], ["Si", 0.6695, 0.3345, 0.9993], ["Si", 0.8346, 0.6681, 0.0023], ["Si", 0.8345, 0.1707, 0.9987], ["C", 0.1686, 0.6686, 0.0145], ["C", 0.3356, 0.0028, 0.0131], ["C", 0.168, 0.1692, 0.014], ["C", 0.3347, 0.5005, 0.0136], ["C", 0.5029, 0.8373, 0.0139], ["C", 0.5025, 0.3345, 0.0138], ["C", 0.6678, 0.667, 0.0158], ["C", 0.8347, 0.0029, 0.0135], ["C", 0.6686, 0.1688, 0.0144], ["C", 0.8359, 0.5012, 0.0144], ["C", 0.0011, 0.834, 0.0158], ["C", 0.0012, 0.3348, 0.0144], ["Si", 0.1668, 0.6668, 0.0587], ["Si", 0.334, 0.0006, 0.0581], ["Si", 0.167, 0.1674, 0.0585], ["Si", 0.3333, 0.4996, 0.0583], ["Si", 0.5005, 0.8344, 0.0584], ["Si", 0.5003, 0.3332, 0.0584], ["Si", 0.6665, 0.6664, 0.0594], ["Si", 0.8334, 0.0008, 0.0584], ["Si", 0.6668, 0.1668, 0.0585], ["Si", 0.8337, 0.4998, 0.0589], ["Si", 0.0002, 0.8333, 0.0594], ["Si", 0.0001, 0.3333, 0.0586], ["C", 0.1667, 0.5, 0.0735], ["C", 0.3333, 0.8333, 0.0735], ["C", 0.1667, 1.0, 0.0735], ["C", 0.3333, 0.3333, 0.0735], ["C", 0.5, 0.6667, 0.0735], ["C", 0.5, 0.1667, 0.0735], ["C", 0.6667, 0.5, 0.0735], ["C", 0.8333, 0.8333, 0.0735], ["C", 0.6667, 1.0, 0.0735], ["C", 0.8333, 0.3333, 0.0735], ["C", 0.0, 0.6667, 0.0735], ["C", 0.0, 0.1667, 0.0735], ["Si", 0.1667, 0.5, 0.1178], ["Si", 0.3333, 0.8333, 0.1178], ["Si", 0.1667, 1.0, 0.1178], ["Si", 0.3333, 0.3333, 0.1178], ["Si", 0.5, 0.6667, 0.1178], ["Si", 0.5, 0.1667, 0.1178], ["Si", 0.6667, 0.5, 0.1178], ["Si", 0.8333, 0.8333, 0.1178], ["Si", 0.6667, 1.0, 0.1178], ["Si", 0.8333, 0.3333, 0.1178], ["Si", 0.0, 0.6667, 0.1178], ["Si", 0.0, 0.1667, 0.1178], ["C", 0.1667, 0.6667, 0.1326], ["C", 0.3333, 0.0, 0.1326], ["C", 0.1667, 0.1667, 0.1326], ["C", 0.3333, 0.5, 0.1326], ["C", 0.5, 0.8333, 0.1326], ["C", 0.5, 0.3333, 0.1326], ["C", 0.6667, 0.6667, 0.1326], ["C", 0.8333, 0.0, 0.1326], ["C", 0.6667, 0.1667, 0.1326], ["C", 0.8333, 0.5, 0.1326], ["C", 0.0, 0.8333, 0.1326], ["C", 0.0, 0.3333, 0.1326], ["Si", 0.1667, 0.6667, 0.1767], ["Si", 0.3333, 0.0, 0.1767], ["Si", 0.1667, 0.1667, 0.1767], ["Si", 0.3333, 0.5, 0.1767], ["Si", 0.5, 0.8333, 0.1767], ["Si", 0.5, 0.3333, 0.1767], ["Si", 0.6667, 0.6667, 0.1767], ["Si", 0.8333, 0.0, 0.1767], ["Si", 0.6667, 0.1667, 0.1767], ["Si", 0.8333, 0.5, 0.1767], ["Si", 0.0, 0.8333, 0.1767], ["Si", 0.0, 0.3333, 0.1767], ["C", 1.0, 0.5, 0.1913], ["C", 0.1667, 0.8333, 0.1913], ["C", 0.0, 0.0, 0.1913], ["C", 0.1667, 0.3333, 0.1913], ["C", 0.3333, 0.6667, 0.1913], ["C", 0.3333, 0.1667, 0.1913], ["C", 0.5, 0.5, 0.1913], ["C", 0.6667, 0.8333, 0.1913], ["C", 0.5, 1.0, 0.1913], ["C", 0.6667, 0.3333, 0.1913], ["C", 0.8333, 0.6667, 0.1913], ["C", 0.8333, 0.1667, 0.1913], ["Si", 1.0, 0.5, 0.2356], ["Si", 0.1667, 0.8333, 0.2356], ["Si", 0.0, 0.0, 0.2356], ["Si", 0.1667, 0.3333, 0.2356], ["Si", 0.3333, 0.6667, 0.2356], ["Si", 0.3333, 0.1667, 0.2356], ["Si", 0.5, 0.5, 0.2356], ["Si", 0.6667, 0.8333, 0.2356], ["Si", 0.5, 1.0, 0.2356], ["Si", 0.6667, 0.3333, 0.2356], ["Si", 0.8333, 0.6667, 0.2356], ["Si", 0.8333, 0.1667, 0.2356], ["C", 0.1667, 0.6667, 0.2504], ["C", 0.3333, 0.0, 0.2504], ["C", 0.1667, 0.1667, 0.2504], ["C", 0.3333, 0.5, 0.2504], ["C", 0.5, 0.8333, 0.2504], ["C", 0.5, 0.3333, 0.2504], ["C", 0.6667, 0.6667, 0.2504], ["C", 0.8333, 0.0, 0.2504], ["C", 0.6667, 0.1667, 0.2504], ["C", 0.8333, 0.5, 0.2504], ["C", 0.0, 0.8333, 0.2504], ["C", 0.0, 0.3333, 0.2504], ["H", 0.1667, 0.6667, 0.2754], ["H", 0.3333, 0.0, 0.2754], ["H", 0.1667, 0.1667, 0.2754], ["H", 0.3333, 0.5, 0.2754], ["H", 0.5, 0.8333, 0.2754], ["H", 0.5, 0.3333, 0.2754], ["H", 0.6667, 0.6667, 0.2754], ["H", 0.8333, 0.0, 0.2754], ["H", 0.6667, 0.1667, 0.2754], ["H", 0.8333, 0.5, 0.2754], ["H", 0.0, 0.8333, 0.2754], ["H", 0.0, 0.3333, 0.2754], ["Ti", 0.3197, 0.0493, 0.7681], ["Ti", 0.1576, 0.9696, 0.7034], ["O", 0.5496, 0.9103, 0.7368], ["O", 0.6338, 0.4949, 0.7775], ["O", 0.6784, 0.8375, 0.6794], ["Ti", 0.9439, 0.1776, 0.8227], ["O", 0.1374, 0.9857, 0.9081], ["O", 0.2807, 0.1476, 0.8585], ["O", 0.8702, 0.7584, 0.79], ["O", 0.9972, 0.1771, 0.9105], ["Ti", 0.5957, 0.6269, 0.7976], ["Ti", 0.4078, 0.8654, 0.7077], ["O", 0.5202, 0.5128, 0.9613], ["O", 0.6916, 0.0215, 0.9072], ["O", 0.7333, 0.3267, 0.8017], ["Ti", 0.5468, 0.2934, 0.7937], ["O", 0.2031, 0.7125, 0.8086], ["Ti", 0.0028, 0.9458, 0.7659], ["O", 0.0015, 0.977, 0.6807], ["O", 0.9425, 0.013, 0.8013], ["O", 0.8425, 0.3531, 0.9129], ["O", 0.1495, 0.3235, 0.6789], ["O", 0.8334, 0.6674, 0.9626], ["Ti", 0.6613, 0.2964, 0.7185], ["O", 0.2997, 0.9355, 0.7309], ["Ti", 0.0075, 0.849, 0.936], ["O", 0.9933, 0.6769, 0.9156], ["O", 0.5338, 0.338, 0.8341], ["O", 0.4727, 0.4747, 0.681], ["O", 0.4618, 0.0797, 0.7951], ["O", 0.146, 0.2846, 0.8353], ["Ti", 0.8791, 0.3514, 0.7762], ["O", 0.293, 0.8901, 0.8737], ["Ti", 0.0092, 0.3387, 0.9311], ["O", 0.7941, 0.1305, 0.7856], ["La", 0.7467, 0.3943, 0.8624], ["O", 0.3338, 0.184, 0.9603], ["O", 0.109, 0.3615, 0.7354], ["O", 0.7053, 0.5206, 0.9099], ["O", 0.4991, 0.0013, 0.679], ["O", 0.1712, 0.8376, 0.6785], ["Ti", 0.8014, 0.8118, 0.7045], ["O", 0.0065, 0.9837, 0.9629], ["O", 0.4143, 0.5243, 0.8098], ["O", 0.3402, 0.2377, 0.7914], ["O", 0.7568, 0.4844, 0.7244], ["La", 0.2671, 0.2554, 0.9191], ["O", 0.9733, 0.8102, 0.7322], ["Ti", 0.8161, 0.6259, 0.7526], ["O", 0.8501, 0.1726, 0.6793], ["O", 0.8171, 0.1848, 0.8489], ["O", 0.3469, 0.702, 0.6821], ["O", 0.8241, 0.6858, 0.6789], ["Ti", 0.6591, 0.1565, 0.9312], ["La", 0.1876, 0.53, 0.8418], ["Ti", 0.1733, 0.9571, 0.8674], ["O", 0.8589, 0.9716, 0.7404], ["O", 0.8208, 0.2829, 0.7339], ["O", 0.6408, 0.3008, 0.6776], ["O", 0.6696, 0.812, 0.9626], ["Ti", 0.8452, 0.9967, 0.8948], ["La", 0.2386, 0.7195, 0.9229], ["O", 0.2963, 0.1374, 0.6811], ["O", 0.7053, 0.8678, 0.8602], ["O", 0.3914, 0.4463, 0.8681], ["O", 0.6449, 0.8215, 0.7929], ["Ti", 0.993, 0.3306, 0.7028], ["O", 0.0043, 0.4838, 0.6804], ["La", 0.3155, 0.3482, 0.7195], ["La", 0.5524, 0.9855, 0.858], ["O", 0.6859, 0.3391, 0.9606], ["O", 0.9404, 0.5597, 0.7735], ["Ti", 0.531, 0.647, 0.8663], ["O", 0.0031, 0.4979, 0.9609], ["O", 0.8348, 0.1875, 0.9601], ["O", 0.9598, 0.0284, 0.8577], ["O", 0.1704, 0.0847, 0.741], ["Ti", 0.0337, 0.6941, 0.8094], ["Ti", 0.7079, 0.9636, 0.7629], ["O", 0.9695, 0.5556, 0.8401], ["O", 0.416, 0.7228, 0.8593], ["Ti", 0.8355, 0.5087, 0.9343], ["O", 0.1524, 0.8313, 0.9619], ["O", 0.6827, 0.6501, 0.837], ["O", 0.0168, 0.3615, 0.8018], ["O", 0.8402, 0.8375, 0.9137], ["O", 0.5212, 0.0259, 0.9595], ["O", 0.1486, 0.9206, 0.787], ["O", 0.3377, 0.6752, 0.962], ["Ti", 0.33, 0.3086, 0.8332], ["Ti", 0.856, 0.859, 0.8327], ["O", 0.0086, 0.8229, 0.8433], ["O", 0.1525, 0.3339, 0.9601], ["O", 0.5729, 0.1715, 0.8955], ["O", 0.6916, 0.6923, 0.7362], ["O", 0.1366, 0.4748, 0.9041], ["Ti", 0.6566, 0.6677, 0.9376], ["O", 0.5391, 0.6685, 0.9078], ["O", 0.501, 0.2355, 0.7441]]}, "definitions": "The barrier for holes is the channel's valence edge less the insulator's, and that for electrons is the insulator's conduction edge less the channel's. By our own rule, the glass's valence edge passes over one filled level for every 20 anions, which in oxides usually puts it 0.2 to 0.7 eV under the highest, and with nitrogen can put it further. Its conduction edge passes over up to as many empty levels that are spread over fewer than ten atoms.", "run_times": ["r²SCAN and HSE06 on the channel's crystal (8 atoms): 8 s on 16 vCPUs (Intel Xeon).", "melt, quench and vibrations of the glass with PET-MAD, 6 runs (116 atoms): 938 to 2,749 s each on 4 vCPUs (AMD EPYC, Intel Xeon).", "r²SCAN relaxation of the glass in the DFT code, 6 runs (116 atoms): 180 to 1,814 s each on 16 vCPUs (AMD EPYC, Intel Xeon).", "levels of the glass in the DFT code, once with HSE06 and twice with dielectric-dependent PBE0, 6 runs (116 atoms): 400 to 1,444 s each on 16 vCPUs (AMD EPYC, Intel Xeon).", "melt and quench of the insulator on the channel with PET-MAD, 10 runs (267 atoms): 861 to 1,700 s each on 16 vCPUs (AMD EPYC, Intel Xeon).", "r²SCAN relaxation of the stack in the DFT code, 10 runs (363 atoms): 180 to 824 s each on 16 vCPUs (AMD EPYC, Intel Xeon)."]}